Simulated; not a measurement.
{"formula": "Pb2As2O5", "space_group": "P2_1/c", "property": "refractive index and optical absorption", "method": {"name": "r²SCAN by independent particles, moved to HSE06's gap, without excitons, local fields, phonons or spin–orbit coupling", "program": "dft", "known_error": "In our tests on 54 crystals with direct gaps over 1.2 eV, it missed the refractive index measured below the gap by 3% on average, while Abbe numbers were about a quarter too high, and absorption near the edge was often only half the measured."}, "notes": ["If p, d or f levels of Pb form a band edge, spin–orbit coupling mixes them, which can brighten a weak or forbidden transition, though not one that parity forbids.", "The onsets share the error of HSE06's gap. In our tests on 56 compounds of Tl, Pb or Bi, HSE06 without spin–orbit coupling missed the measured gap by 0.5 eV on average, and was usually too wide.", "Coordinates of k are in the reciprocal axes of the conventional cell.", "The remaining notes are on the crystal's structure and ground state.", "The gap in r²SCAN is typically 20 to 30% too narrow, by our tests.", "With spin–orbit coupling a gap in r²SCAN is usually too narrow, so it needn't be nearer the real one than the gap without."], "caution": "Some of these results are doubtful; see the notes after them.", "structure": {"cell": {"a": 8.614, "b": 5.729, "c": 13.716, "beta": 109.21}, "sites": [["Pb", "4e", 0.1424, 0.1583, 0.1192], ["Pb", "4e", 0.3476, 0.6591, 0.2979], ["As", "4e", 0.1164, 0.127, 0.3699], ["As", "4e", 0.3858, 0.6296, 0.0638], ["O", "4e", 0.0707, 0.0002, 0.6989], ["O", "4e", 0.1802, 0.61, 0.9665], ["O", "4e", 0.2364, 0.0466, 0.2922], ["O", "4e", 0.3452, 0.6658, 0.647], ["O", "4e", 0.379, 0.1201, 0.6384]], "relaxed_in": "r²SCAN", "starting_structure": "a measured one from the Crystallography Open Database"}, "values": {"refractive_index_at_long_wavelengths": 2.12, "electronic_permittivity": 4.47, "refractive_index_at_589_nm": 2.19, "refractive_index_at_589_nm_by_polarisation": {"at 9° from a": 2.16, "along b": 2.18, "nearly perpendicular to the ab plane": 2.23}, "birefringence_at_long_wavelengths": 0.056, "birefringence_at_589_nm": 0.065, "abbe_number": 20, "onset_of_direct_absorption_at_1_per_μm_eV": 4.05, "onset_above_band_gap_eV": 0.17, "onset_of_direct_absorption_at_10_per_μm_eV": 4.36, "direct_absorption_at_589_nm_per_μm": 0, "efficiency_of_an_ideal_solar_cell_0.5_μm_thick_by_direct_absorption_percent": 0.0}, "measured": ["Measured: size of the birefringence 0.11 (paulmooreite, single crystal, at 589 nm)."], "ground_state": {"method": "r²SCAN", "program": "dft", "energy_above_hull_meV_per_atom": 0, "magnetic_order": "none"}, "notes_on_the_results": {"notes": ["Every transition is moved up by 0.64 eV, which makes the least direct gap 4.00 eV, as in HSE06. The band gap in HSE06 is 3.89 eV, and without phonons nothing is absorbed between the two.", "The transition across r²SCAN's least direct gap, at a point near k = (0.4, 0, 0.2), is weak: its Kane energy 2|p|²/m is 0.01 eV, as a mean over polarisations. The first transition at that point whose mean Kane energy is 1 eV or more lies 0.60 eV higher.", "The polarisations' onsets lie close together: their spread, from where one reaches 1 per μm to where all do, is 0.07 eV.", "Up to 11 eV, the mean ε₂, smoothed by 0.1 eV, has peaks of 5.8 at 6.2 eV and 5.6 at 7.2 eV.", "Spin–orbit coupling, which is left out, narrows the least direct gap by 0.26 eV, and may move the onsets by as much.", "The remaining notes are on the crystal's structure and ground state.", "The ground state's band edges weren't searched for again with spin–orbit coupling, so its gap with that may be too wide."]}, "run_times": {"this_property": ["HSE06 single point with band energies (36 atoms, 12 k-points, bands at 8 k-points): 44 s on 16 vCPUs (AMD EPYC).", "r²SCAN single point with independent-particle optics (36 atoms, 36 k-points, 18-point k-mesh for the optics, 303 bands, k·p interpolation between the k-points): 52 s on 16 vCPUs (AMD EPYC).", "r²SCAN single point with independent-particle optics (36 atoms, 36 k-points, 1 k-point for the optics, 62 empty bands): 27 s on 16 vCPUs (AMD EPYC).", "Together these used 33 vCPU-minutes."]}}